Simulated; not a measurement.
{"formula": "Sc2Al", "space_group": "P6_3/mmc", "property": "Raman spectrum", "method": {"name": "harmonic modes at Γ, from force constants by displacements in r²SCAN", "program": "The DFT code, with our own scripts for the modes and their symmetries", "known_error": "In our tests on 8 metals, half of 23 measured Raman lines were met within 2.1%, but three were 13 to 15% off."}, "notes": ["The lines' areas aren't calculated.", "Scattering by magnons is left out.", "The k-points can move a metal's low modes far: in our tests a denser mesh raised one by half in one metal, and made a large imaginary one real in another."], "caution": "Some of these results are doubtful; see the notes after them.", "values": {"lines_allowed_by_symmetry": 2, "strongest_line_cm-1": null, "strongest_line_percent_of_area": null, "strongest_line_efficiency_1e-9_per_cm_per_sr": null, "total_efficiency_1e-9_per_cm_per_sr": null, "lines": [{"frequency_cm-1": 149, "symmetry": "E2g", "kinetic_energy_and_motion": "Sc 65%, Al 35%"}, {"frequency_cm-1": 302, "symmetry": "E2g", "kinetic_energy_and_motion": "Al 65%, Sc 35%"}], "optical_modes_by_where_symmetry_allows_them": {"Raman": "2E2g", "infrared": "2A2u + 2E1u", "neither Raman nor infrared": "2B1g + B2u + E2u"}}, "structure": {"cell": {"a": 4.891, "c": 6.167}, "sites": [["Sc", "2a", 0, 0, 0], ["Sc", "2c", "1/3", "2/3", 0.25], ["Al", "2d", "1/3", "2/3", 0.75]], "relaxed_in": "r²SCAN", "starting_structure": "a calculated one from the Materials Project"}, "ground_state": {"method": "r²SCAN", "program": "dft", "energy_above_hull_meV_per_atom": 0, "magnetic_order": "ferromagnetic", "kind_of_order_is_decided_in_this_method": false}, "notes_on_the_results": {"notes": ["In r²SCAN the crystal has no gap, so any laser would be in resonance.", "A separate calculation of its harmonic spectrum, by frozen waves, found no imaginary mode at its own wavevectors.", "The remaining notes are on the crystal's structure and ground state.", "The magnetic order is undecided, since the lowest states are too close to rank with confidence. DFT often gives a metal weak moments that the real one lacks, so this one's may not be real."]}, "run_times": {"this_property": ["r²SCAN finite-difference Γ-point phonons with their ground state (6 atoms, 800 k-points, spin-polarised): 2.4 min on 16 vCPUs (Intel Xeon)."]}}